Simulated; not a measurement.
{"material": "amorphous Al₆₇Si₂₈Ca₅ oxide", "family": "silicate glasses and oxynitrides", "design": {"base": "Al", "second": "Ca", "second_percent": 5, "third": "Si", "third_percent": 28, "fourth": null, "fourth_percent": 0, "nitrogen": 0}, "nominal_atomic_percent": {"Al": 25.62, "Ca": 1.91, "O": 61.76, "Si": 10.71}, "method": "One cell of this glass, which learned potentials quenched from the melt and DFT then relaxed. One cell's values scatter about the glass's. Springs kept the hot anions from pairing. So fast a quench leaves more disorder than a real glass has, and the composition may really crystallise or unmix. VASP then calculated the cells in r²SCAN+rVV10 at one k-point, without spin. A cell counts as relaxed if no force is over 0.15 eV/Å. A learned potential proposes how the ions follow a strain or a field, and directions in which it slides are pinned. That can leave one cell's modulus a fifth too high. The moduli are Voigt's averages, an upper bound. Neighbours are counted within 1.32 times the cation's usual distance to its three nearest anions, and their means are over the cations. The mean bond length averages each kind of bond's median. The formation energy is from the elements' crystals and molecules, whose runs had their own cutoff and k-meshes, with no correction. The electrons' responses are plain r²SCAN's. The spectrum is of independent electrons on a finer mesh, with the empty bands raised by HSE06's shift. Tauc's line is fitted where α is 30,000 to 200,000 per cm, and no gap is given where it ends well below the cells' lowest transitions. The index is at 633 nm, from ε∞ in a finite field, with that spectrum's dispersion.", "check_against_measurements": {"summary": "Against measurements on dense films and bulk glasses of oxides and oxynitrides, this method's mean error, and its root-mean-square error in a change, were: density 1% low and 5% (45 cases); Young's modulus 18% low and 21% (29 cases); index 1% high and 3% (34 cases); dielectric constant κ 3% low and 37% (76 cases); Tauc gap 13% low and 23% (31 cases, and 1 with no value). Over amorphous materials of all sorts, they were 1% high and 2% for 50 bond lengths, and 1% high and 13% for 53 coordination numbers. No formation energy or thermal conductivity was compared.", "properties": {"density": {"bar": "met", "least_change_taken_as_resolved": "12%"}, "Young's modulus": {"bar": "missed, with an error in a change of 21% (23% among films), against a bar of 11% and 64% for predicting no change", "least_change_taken_as_resolved": "26%"}, "refractive index": {"bar": "missed, with an error in a change of 4.1% among films, against a bar of 3.5% and 19% for predicting no change", "least_change_taken_as_resolved": "7%"}, "dielectric constant κ": {"bar": "missed, with an error in a change of 37% (45% among films), against a bar of 15% and 90% for predicting no change", "least_change_taken_as_resolved": "57%"}, "Tauc gap": {"bar": "missed, with an error in a change of 23%, against a bar of 9% and 39% for predicting no change", "least_change_taken_as_resolved": "26%"}, "mean bond length": {"bar": "missed, with an error in a change of 2.7% among films, against a bar of 2% and 22% for predicting no change", "least_change_taken_as_resolved": "4%"}, "mean coordination number": {"bar": "missed, with an error in a change of 13% (15% among films), against a bar of 10% and 69% for predicting no change", "least_change_taken_as_resolved": "17%"}}}, "atoms_in_the_cell": {"Al": 26, "Ca": 2, "O": 63, "Si": 11}, "density_g_per_cm3": 2.762, "youngs_modulus_gpa": 102.431, "mean_coordination": 4.385, "mean_bond_length_angstrom": 1.784, "formation_energy_ev_per_atom": -3.14, "static_dielectric_constant": 6.464, "refractive_index": 1.595, "tauc_gap_ev": 6.073, "bulk_modulus_gpa": 74.738, "shear_modulus_gpa": 40.277, "electronic_dielectric_constant": 2.511, "hse06_gap_between_levels_at_gamma_ev": 5.365, "failures": [], "structure_from_the_learned_potential": {"cubic_cell_side_angstrom": 10.826, "positions_angstrom": {"Al": [[3.855, 7.778, 6.835], [7.561, 1.653, 2.836], [1.751, 6.756, 9.09], [2.926, 8.549, 4.122], [6.21, 6.333, 7.88], [1.508, 1.851, 1.518], [1.271, 2.553, 6.407], [10.4, 5.625, 2.876], [5.432, 10.804, 0.413], [7.023, 0.958, 8.523], [5.573, 3.111, 7.242], [1.613, 0.882, 9.143], [1.12, 8.06, 2.25], [6.943, 9.322, 2.533], [4.196, 8.41, 1.134], [8.031, 6.572, 2.945], [4.37, 2.697, 9.731], [2.949, 4.831, 7.326], [8.175, 4.177, 0.858], [2.413, 1.123, 3.913], [1.869, 10.291, 6.636], [4.488, 2.715, 1.839], [1.448, 3.545, 9.885], [10.541, 0.733, 4.35], [8.13, 0.917, 0.324], [7.67, 10.09, 5.422]], "Ca": [[2.603, 5.246, 1.34], [10.25, 8.329, 5.221]], "O": [[3.019, 9.019, 5.896], [4.363, 7.58, 4.124], [4.525, 8.539, 8.23], [4.886, 1.653, 0.416], [2.582, 8.001, 10.001], [0.009, 4.247, 3.839], [3.567, 4.957, 5.661], [6.765, 5.122, 0.565], [5.48, 7.115, 6.33], [9.291, 3.725, 7.852], [0.255, 9.106, 1.212], [2.447, 2.662, 4.957], [0.199, 2.357, 9.33], [5.011, 2.772, 5.419], [7.241, 2.321, 6.976], [7.658, 7.914, 1.954], [1.384, 0.069, 4.976], [1.941, 5.206, 9.807], [9.054, 2.134, 3.627], [2.852, 8.594, 2.229], [6.738, 6.288, 4.098], [2.692, 10.305, 8.484], [6.807, 0.733, 4.745], [7.14, 10.37, 7.371], [9.755, 0.476, 0.59], [0.181, 7.441, 8.841], [10.596, 2.234, 5.49], [4.216, 9.691, 10.591], [3.954, 4.008, 3.118], [6.755, 4.695, 7.222], [7.538, 0.099, 2.018], [5.386, 9.594, 1.775], [2.737, 6.585, 7.563], [6.583, 8.964, 4.352], [9.094, 9.292, 8.68], [1.48, 1.102, 7.333], [3.078, 1.726, 2.329], [1.352, 3.418, 0.838], [8.612, 4.066, 5.368], [1.475, 3.937, 7.389], [8.819, 5.109, 2.185], [5.313, 5.877, 9.286], [0.387, 10.143, 9.511], [9.342, 4.034, 10.417], [4.538, 6.685, 0.864], [4.437, 4.057, 0.287], [0.836, 6.367, 1.934], [4.216, 3.851, 8.08], [8.424, 1.737, 9.397], [1.232, 8.186, 3.997], [7.781, 2.472, 1.232], [0.75, 1.233, 2.978], [4.053, 0.498, 4.437], [1.495, 0.578, 0.286], [5.498, 1.873, 8.594], [9.562, 6.858, 3.777], [2.687, 2.279, 9.566], [7.204, 7.601, 8.433], [9.29, 10.405, 4.718], [8.25, 8.549, 6.238], [0.444, 9.312, 7.059], [6.845, 0.084, 10.189], [5.785, 2.112, 3.018]], "Si": [[5.852, 7.448, 4.704], [3.701, 3.732, 4.686], [5.37, 1.389, 4.466], [9.514, 2.952, 9.27], [5.338, 5.523, 0.013], [9.765, 3.294, 4.519], [3.484, 9.129, 9.266], [10.656, 8.957, 8.509], [0.186, 10.399, 0.323], [8.055, 3.73, 6.839], [7.845, 8.872, 7.763]]}}, "structure_relaxed_by_dft": {"cubic_cell_side_angstrom": 10.806, "positions_angstrom": {"Al": [[3.852, 7.766, 6.819], [7.545, 1.643, 2.821], [1.735, 6.742, 9.078], [2.922, 8.551, 4.123], [6.201, 6.322, 7.874], [1.505, 1.842, 1.531], [1.264, 2.554, 6.386], [10.385, 5.617, 2.865], [5.423, 10.79, 0.417], [7.012, 0.96, 8.498], [5.561, 3.105, 7.224], [1.612, 0.89, 9.128], [1.112, 8.053, 2.261], [6.938, 9.3, 2.516], [4.182, 8.412, 1.14], [8.009, 6.552, 2.92], [4.362, 2.706, 9.708], [2.937, 4.832, 7.297], [8.157, 4.169, 0.852], [2.411, 1.107, 3.908], [1.876, 10.279, 6.633], [4.481, 2.707, 1.832], [1.446, 3.538, 9.903], [10.527, 0.712, 4.349], [8.115, 0.916, 0.315], [7.664, 10.054, 5.412]], "Ca": [[2.604, 5.233, 1.364], [10.245, 8.265, 5.245]], "O": [[3.024, 9.017, 5.893], [4.351, 7.573, 4.122], [4.529, 8.528, 8.209], [4.874, 1.655, 0.41], [2.568, 7.994, 9.974], [0.021, 4.241, 3.83], [3.562, 4.963, 5.634], [6.744, 5.113, 0.573], [5.478, 7.092, 6.321], [9.282, 3.718, 7.825], [0.234, 9.103, 1.238], [2.443, 2.651, 4.945], [0.208, 2.356, 9.314], [5.0, 2.759, 5.407], [7.231, 2.312, 6.954], [7.614, 7.88, 1.921], [1.384, 0.065, 4.975], [1.934, 5.193, 9.794], [9.028, 2.127, 3.613], [2.839, 8.609, 2.236], [6.722, 6.251, 4.077], [2.7, 10.303, 8.465], [6.803, 0.712, 4.727], [7.12, 10.352, 7.352], [9.749, 0.508, 0.578], [0.159, 7.422, 8.843], [10.573, 2.222, 5.474], [4.216, 9.674, 10.573], [3.956, 3.997, 3.104], [6.747, 4.69, 7.214], [7.535, 0.092, 1.998], [5.372, 9.589, 1.784], [2.718, 6.584, 7.545], [6.587, 8.93, 4.337], [9.077, 9.305, 8.665], [1.472, 1.109, 7.319], [3.075, 1.715, 2.332], [1.347, 3.414, 0.867], [8.6, 4.07, 5.347], [1.456, 3.96, 7.327], [8.81, 5.09, 2.178], [5.289, 5.867, 9.268], [0.4, 10.125, 9.504], [9.322, 4.032, 10.392], [4.518, 6.684, 0.873], [4.421, 4.057, 0.284], [0.84, 6.362, 1.929], [4.2, 3.849, 8.051], [8.41, 1.732, 9.368], [1.238, 8.149, 4.011], [7.759, 2.467, 1.219], [0.743, 1.213, 2.975], [4.047, 0.48, 4.433], [1.508, 0.578, 0.293], [5.492, 1.881, 8.581], [9.538, 6.858, 3.751], [2.681, 2.285, 9.553], [7.191, 7.585, 8.452], [9.279, 10.364, 4.709], [8.232, 8.511, 6.242], [0.455, 9.292, 7.058], [6.831, 0.081, 10.163], [5.776, 2.099, 3.009]], "Si": [[5.845, 7.418, 4.691], [3.695, 3.724, 4.674], [5.367, 1.372, 4.457], [9.501, 2.948, 9.246], [5.317, 5.521, 0.018], [9.747, 3.284, 4.498], [3.483, 9.118, 9.247], [10.635, 8.944, 8.504], [0.191, 10.389, 0.332], [8.043, 3.725, 6.816], [7.823, 8.856, 7.765]]}}, "run_times": ["melt and quench on the learned potential PET-MAD-S 1.6 (with VASP's single points, to correct its pressure), 6 runs (99 to 102 atoms): 7,522 to 7,965 s each on 4 vCPUs (AMD EPYC).", "r²SCAN+rVV10 relaxation in VASP, 6 runs (99 to 102 atoms): 254 to 448 s each on 16 vCPUs (AMD EPYC, Intel Xeon).", "r²SCAN response to a field in VASP, 4 runs (102 atoms): 519 to 1,232 s each on 16 vCPUs (AMD EPYC, Intel Xeon).", "r²SCAN+rVV10 force constants in VASP, 4 runs (102 atoms): 653 to 787 s each on 16 vCPUs (AMD EPYC).", "r²SCAN+rVV10 elastic constants in VASP, 6 runs (99 to 102 atoms): 827 to 1,091 s each on 16 vCPUs (AMD EPYC, Intel Xeon).", "HSE06 levels in VASP, 4 runs (102 atoms): 127 to 147 s each on 16 vCPUs (AMD EPYC, Intel Xeon).", "r²SCAN optical spectrum in VASP, 4 runs (102 atoms): 484 to 588 s each on 16 vCPUs (AMD EPYC, Intel Xeon)."]}